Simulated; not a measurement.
{"series": "A molecule parts over two of the surface's atoms (the etchant: HF; the surface: fluorinated wurtzite ZnO(10-10), with 11.9 F per nm²; the site: 2; the cation's halogens: F; the atoms to which its halves are drawn: Zn and O)", "what_changes": "the proton's relay", "about": "These values are gathered from the members' own records, and the series may have further members that aren't given here. A pair of members is compared in the methods that have both. The methods disagree on it if two put it in opposite orders, each by more than any stated margin, and it's otherwise too close to tell if one is within that margin. Signs are counted likewise. A percentage is null where the mean size is within the margin. Agreement between methods doesn't show that they're right.", "quantities": [{"quantity": "the adsorption energy, in eV", "methods_and_checks": ["Plane-wave PAW DFT on slabs in VASP 6.6.1, with no zero-point terms. A learned potential proposed the structures, r²SCAN+rVV10 converged them, and any other method is a single point on those. This sort of step hasn't been checked against measurements. Where 17 saddles from the same search were set against experiments, mostly for small molecules on silicon and metals, r²SCAN+rVV10's energy from the gas was off by 0.38 eV on average (70% of their mean size), and too low in 16. These checks, and any counts of repeated searches, are from calculations in our DFT code, another code. The quickest 26 of 28 steps that were searched afresh in both codes had the same sort of outcome, though in one a search found only a part of the path. Their r²SCAN+rVV10 barriers and other energies differed by a mean 0.018 eV (under 2%), and by at most 0.05 eV but for two reaction energies (0.13 and 0.28 eV), whose searches probably found different products. The other 2 weren't compared. RPBE has no dispersion term, so can put a state that dispersion binds, as it does a large adsorbed molecule, far too high. The methods' agreement is therefore also counted without it."], "members": [{"member": "HF", "note": "Its own record lists a doubt. Its path starts with one bond already parted, for which no saddle was located. In its path's product the new halogen lies nearer to a second cation, Zn132.", "r²SCAN+rVV10": -1.29, "HSE06-D3(BJ)": -1.04, "rev-vdW-DF2": -1.01, "RPBE": -0.26}, {"member": "H₂O", "note": "In its path's product the new halogen lies nearer to a second cation, Zn132.", "r²SCAN+rVV10": -1.66, "HSE06-D3(BJ)": -1.32, "rev-vdW-DF2": -1.3, "RPBE": -0.3}, {"member": "none", "note": "Its own record lists a doubt. Its path starts with one bond already parted, for which no saddle was located. In its path's product the new halogen lies nearer to a second cation, Zn133.", "r²SCAN+rVV10": -0.58, "HSE06-D3(BJ)": -0.39, "rev-vdW-DF2": -0.39, "RPBE": 0.03}], "agreement": {"margin": 0.03, "all methods but RPBE": {"on_each_member's_sign": {"agree": 3, "disagree": 0}, "on_each_pair's_order": {"agree": 3, "disagree": 0}}, "all methods": {"on_each_member's_sign": {"agree": 2, "disagree": 0, "too_close_to_tell": 1}, "on_each_pair's_order": {"agree": 3, "disagree": 0}}, "HSE06-D3(BJ) against r²SCAN+rVV10": {"on_each_member's_sign": {"agree": 3, "disagree": 0}, "on_each_pair's_order": {"agree": 3, "disagree": 0}, "mean_difference": 0.26, "mean_absolute_difference_as_percent_of_the_mean_size": 22.1, "mean_absolute_difference_in_changes_between_members_as_percent_of_their_mean_size": 13.9}, "rev-vdW-DF2 against r²SCAN+rVV10": {"on_each_member's_sign": {"agree": 3, "disagree": 0}, "on_each_pair's_order": {"agree": 3, "disagree": 0}, "mean_difference": 0.277, "mean_absolute_difference_as_percent_of_the_mean_size": 23.5, "mean_absolute_difference_in_changes_between_members_as_percent_of_their_mean_size": 15.7}, "RPBE against r²SCAN+rVV10": {"on_each_member's_sign": {"agree": 2, "disagree": 0, "too_close_to_tell": 1}, "on_each_pair's_order": {"agree": 3, "disagree": 0}, "mean_difference": 1.0, "mean_absolute_difference_as_percent_of_the_mean_size": 85.0, "mean_absolute_difference_in_changes_between_members_as_percent_of_their_mean_size": 69.4}}}, {"quantity": "the reaction energy, in eV"}]}